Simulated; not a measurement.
{"material": "monolayer BiOBr on CoSi₂(111)", "family": "contacts to monolayer semiconductors", "design": {"channel": "BiOBr", "contact": "CoSi2", "face": null}, "system": "monolayer BiOBr on CoSi₂(111)", "channel": "BiOBr", "contact": "CoSi₂", "contact_structure": "fluorite", "contact_face": "(111)", "method": "One unstrained sheet on a slab of the contact, relaxed in r²SCAN+rVV10 by our DFT code, with 0.1 eV of Gaussian smearing, from a structure that the learned potential PET-MAD had chosen and relaxed. The Fermi level and the electrostatic potential are from r²SCAN+rVV10 single points in our DFT code. The work of separation is from r²SCAN+rVV10 single points on the whole and its two parts, in our DFT code. The free sheet's HSE06 band edges, from our DFT code, with spin–orbit shifts from HSE06 runs with and without the coupling in our DFT code, are placed by the electrostatic potential at the sheet's innermost atoms. The values are the cells' weighted mean. The check against measurements used spin–orbit shifts from r²SCAN+rVV10 in VASP, and wasn't repeated with the shifts that are used here.", "check_against_measurements": {"summary": "Against published spectra of 18 monolayers on clean conductors (such as those of Bruix et al.), hole barriers were 0.20 eV off (root mean square, and 0.64 at worst), and the change from one channel to another 0.13 eV off, while three monolayer transistors' electron barriers (Xing et al. and Liu et al.) were 0.16 to 0.63 eV under the calculated ones. The change from one contact to another is much less sure: in those spectra it was 0.23 eV off, no better than predicting no change (0.20), and in devices, mostly of thicker flakes that were calculated as one sheet, it was 0.34 eV off against 0.42, a gain that rests on one laboratory's series, with only 5 of 14 large calculated changes measured at half their size or more. One more measured contact gave no result, as its relaxation didn't settle. A later comparison, with one spectrum each of MoSSe, WSSe, PtTe₂, phosphorene, arsenene and PbI₂ (such as that of Sakano et al.), was worse: their hole barriers were 0.38 eV off (0.73 for phosphorene), and a change of channel 0.41 eV, against 0.73 for predicting none. Beyond those, only the dichalcogenides of Mo and W, PtSe₂, InSe and GaSe were compared. The other properties, the metallic compounds and most of the other contacts weren't.", "properties": {"electron barrier": {"bar": "missed, with an error of 0.23 eV in a change of contact in spectra, against 0.20 for predicting no change, though it met the bar in devices and, over all the spectra, for a change of channel", "least_change_taken_as_resolved": "0.45 eV"}, "hole barrier": {"bar": "missed, with an error of 0.23 eV in a change of contact in spectra, against 0.20 for predicting no change, though it met the bar in devices and, over all the spectra, for a change of channel", "least_change_taken_as_resolved": "0.45 eV"}}, "failed": {"a barrier's change between two contacts, against spectra": "an error in a change of 0.23 eV, against a bar of 0.40 and 0.20 for predicting no change, though it beat that against devices"}}, "limits": "This is an ideal, clean and static contact to an undoped sheet, unlike a metal that is evaporated straight onto one. The free sheet's edges are moved rigidly, which leaves out the contact's screening of the gap and the mixing of their states. Barriers read from transistors can be far lower. Only pure Fe, Co and Ni have spin, and no charge density wave is looked for, though a contact's free top layer can relax into one. The sheet can shift one thin slab's work function by up to about 0.3 eV.", "definitions": "The electron barrier is the sheet's conduction edge less the Fermi level, and the hole barrier the Fermi level less its valence edge. The spacing is between the two facing planes of atoms. The work of separation parts the two without letting either relax.", "free_sheet": {"structure": "matlockite type", "lattice_A": [3.898, 3.898], "ionisation_energy_eV": 7.879, "electron_affinity_eV": 4.886}, "values": {"electron_barrier_eV": -0.057, "hole_barrier_eV": 3.051, "work_function_of_slab_underside_eV": 5.141, "vacuum_level_change_on_adding_sheet_eV": -0.282, "rigid_work_of_separation_J_per_m2": 0.262, "spacing_between_outer_planes_A": 3.302}, "cells": [{"contact_thickness": "9 planes", "contact_strains": [0.0389, -0.0003], "area_A2": 75.99, "weight": 0.5, "values": {"electron_barrier_eV": -0.101, "hole_barrier_eV": 3.095, "work_function_of_slab_underside_eV": 5.114, "vacuum_level_change_on_adding_sheet_eV": -0.299, "rigid_work_of_separation_J_per_m2": 0.265, "spacing_between_outer_planes_A": 3.277}, "largest_force_eV_per_A": 0.006, "structure_from_learned_potential": {"cell_A": [[3.898, 0.0, 0.0], [0.0, 19.492, 0.0], [0.0, 0.0, 30.344]], "symbols": ["Bi", "Br", "Bi", "O", "O", "Br", "Bi", "Br", "Bi", "O", "O", "Br", "Bi", "Br", "Bi", "O", "O", "Br", "Bi", "Br", "Bi", "O", "O", "Br", "Bi", "Br", "Bi", "O", "O", "Br", "Si", "Si", "Si", "Si", "Si", "Si", "Co", "Co", "Co", "Co", "Co", "Co", "Si", "Si", "Si", "Si", "Si", "Si", "Si", "Si", "Si", "Si", "Si", "Si", "Co", "Co", "Co", "Co", "Co", "Co", "Si", "Si", "Si", "Si", "Si", "Si", "Si", "Si", "Si", "Si", "Si", "Si", "Co", "Co", "Co", "Co", "Co", "Co", "Si", "Si", "Si", "Si", "Si", "Si"], "positions_A": [[0.143, 0.316, 21.732], [2.092, 2.264, 23.339], [2.089, 2.273, 19.234], [0.143, 2.264, 20.471], [2.092, 0.316, 20.467], [0.139, 0.312, 17.557], [0.143, 4.216, 21.739], [2.091, 6.163, 23.343], [2.089, 6.166, 19.233], [0.142, 6.166, 20.477], [2.092, 4.214, 20.476], [0.147, 4.21, 17.609], [0.143, 8.117, 21.738], [2.091, 10.061, 23.34], [2.089, 10.058, 19.232], [0.142, 10.062, 20.471], [2.091, 8.116, 20.474], [0.136, 8.115, 17.59], [0.143, 12.012, 21.734], [2.092, 13.961, 23.344], [2.088, 13.962, 19.235], [0.143, 13.962, 20.48], [2.092, 12.011, 20.472], [0.14, 12.026, 17.59], [0.144, 15.91, 21.742], [2.092, 17.862, 23.341], [2.09, 17.85, 19.234], [0.143, 17.86, 20.471], [2.092, 15.913, 20.479], [0.142, 15.902, 17.605], [1.95, 16.247, 14.285], [0.006, 13.005, 14.291], [1.952, 9.751, 14.286], [0.002, 6.512, 14.283], [1.952, 3.245, 14.279], [0.002, 0.007, 14.301], [1.957, 14.064, 13.68], [0.003, 10.813, 13.675], [1.954, 7.564, 13.676], [0.002, 4.321, 13.675], [1.954, 1.068, 13.682], [0.0, 17.32, 13.678], [0.006, 15.136, 12.958], [1.953, 11.885, 12.957], [0.005, 8.635, 12.954], [1.952, 5.386, 12.954], [0.005, 2.134, 12.956], [1.951, 18.383, 12.959], [0.0, 17.326, 11.401], [1.949, 14.078, 11.401], [0.0, 10.829, 11.401], [1.949, 7.58, 11.401], [0.0, 4.332, 11.401], [1.949, 1.083, 11.401], [0.0, 15.161, 10.651], [1.949, 11.912, 10.651], [0.0, 8.663, 10.651], [1.949, 5.414, 10.651], [0.0, 2.166, 10.651], [1.949, 18.409, 10.651], [1.949, 16.244, 9.898], [0.0, 12.995, 9.898], [1.949, 9.746, 9.898], [0.0, 6.497, 9.898], [1.949, 3.249, 9.898], [0.0, 0.0, 9.898], [1.949, 18.409, 8.337], [3.898, 15.161, 8.337], [1.949, 11.912, 8.337], [3.898, 8.663, 8.337], [1.949, 5.414, 8.337], [0.0, 2.166, 8.337], [1.949, 16.244, 7.601], [0.0, 12.995, 7.601], [1.949, 9.746, 7.601], [0.0, 6.497, 7.601], [1.949, 3.249, 7.601], [0.0, 0.0, 7.601], [0.0, 17.326, 7.0], [1.949, 14.078, 7.0], [0.0, 10.829, 7.0], [1.949, 7.58, 7.0], [0.0, 4.332, 7.0], [1.949, 1.083, 7.0]]}, "structure_after_dft": {"cell_A": [[3.898, 0.0, 0.0], [0.0, 19.492, 0.0], [0.0, 0.0, 30.344]], "symbols": ["Bi", "Br", "Bi", "O", "O", "Br", "Bi", "Br", "Bi", "O", "O", "Br", "Bi", "Br", "Bi", "O", "O", "Br", "Bi", "Br", "Bi", "O", "O", "Br", "Bi", "Br", "Bi", "O", "O", "Br", "Si", "Si", "Si", "Si", "Si", "Si", "Co", "Co", "Co", "Co", "Co", "Co", "Si", "Si", "Si", "Si", "Si", "Si", "Si", "Si", "Si", "Si", "Si", "Si", "Co", "Co", "Co", "Co", "Co", "Co", "Si", "Si", "Si", "Si", "Si", "Si", "Si", "Si", "Si", "Si", "Si", "Si", "Co", "Co", "Co", "Co", "Co", "Co", "Si", "Si", "Si", "Si", "Si", "Si"], "positions_A": [[0.141, 0.314, 21.635], [2.09, 2.262, 23.227], [2.089, 2.271, 19.137], [0.141, 2.265, 20.385], [2.09, 0.313, 20.382], [0.141, 0.313, 17.543], [0.141, 4.215, 21.641], [2.09, 6.158, 23.234], [2.09, 6.168, 19.138], [0.141, 6.164, 20.391], [2.09, 4.214, 20.388], [0.142, 4.218, 17.556], [0.141, 8.113, 21.648], [2.09, 10.058, 23.238], [2.09, 10.058, 19.142], [0.141, 10.059, 20.395], [2.09, 8.112, 20.395], [0.137, 8.121, 17.553], [0.141, 12.01, 21.644], [2.09, 13.964, 23.238], [2.089, 13.96, 19.14], [0.141, 13.96, 20.397], [2.091, 12.009, 20.395], [0.145, 12.012, 17.567], [0.141, 15.906, 21.646], [2.09, 17.862, 23.23], [2.091, 17.848, 19.138], [0.141, 17.855, 20.385], [2.09, 15.91, 20.394], [0.138, 15.894, 17.554], [1.949, 16.279, 14.292], [-0.002, 13.051, 14.277], [1.949, 9.793, 14.299], [-0.002, 6.549, 14.264], [1.95, 3.279, 14.274], [-0.001, 0.037, 14.257], [1.949, 14.105, 13.68], [-0.003, 10.861, 13.668], [1.95, 7.61, 13.666], [-0.002, 4.363, 13.664], [1.951, 1.108, 13.667], [-0.002, 17.356, 13.669], [0.0, 15.175, 12.986], [1.947, 11.922, 12.997], [0.001, 8.681, 12.997], [1.947, 5.425, 12.997], [0.002, 2.179, 12.991], [1.947, 18.412, 12.993], [0.0, 17.326, 11.396], [1.949, 14.078, 11.396], [0.0, 10.829, 11.396], [1.949, 7.58, 11.396], [0.0, 4.332, 11.396], [1.949, 1.083, 11.396], [0.0, 15.161, 10.691], [1.949, 11.912, 10.691], [0.0, 8.663, 10.691], [1.949, 5.414, 10.691], [0.0, 2.166, 10.691], [1.949, 18.409, 10.691], [1.949, 16.244, 9.978], [0.0, 12.995, 9.978], [1.949, 9.746, 9.978], [0.0, 6.497, 9.978], [1.949, 3.249, 9.978], [0.0, 0.0, 9.978], [1.949, 18.409, 8.388], [3.898, 15.161, 8.388], [1.949, 11.912, 8.388], [3.898, 8.663, 8.388], [1.949, 5.414, 8.388], [0.0, 2.166, 8.388], [1.949, 16.244, 7.706], [0.0, 12.995, 7.706], [1.949, 9.746, 7.706], [0.0, 6.497, 7.706], [1.949, 3.249, 7.706], [0.0, 0.0, 7.706], [0.0, 17.326, 7.094], [1.949, 14.078, 7.094], [0.0, 10.829, 7.094], [1.949, 7.58, 7.094], [0.0, 4.332, 7.094], [1.949, 1.083, 7.094]]}}, {"contact_thickness": "12 planes", "contact_strains": [0.0389, -0.0003], "area_A2": 75.99, "weight": 0.5, "values": {"electron_barrier_eV": -0.013, "hole_barrier_eV": 3.006, "work_function_of_slab_underside_eV": 5.169, "vacuum_level_change_on_adding_sheet_eV": -0.265, "rigid_work_of_separation_J_per_m2": 0.259, "spacing_between_outer_planes_A": 3.327}, "largest_force_eV_per_A": 0.006, "structure_from_learned_potential": {"cell_A": [[3.898, 0.0, 0.0], [0.0, 19.492, 0.0], [0.0, 0.0, 33.371]], "symbols": ["Bi", "Br", "Bi", "O", "O", "Br", "Bi", "Br", "Bi", "O", "O", "Br", "Bi", "Br", "Bi", "O", "O", "Br", "Bi", "Br", "Bi", "O", "O", "Br", "Bi", "Br", "Bi", "O", "O", "Br", "Si", "Si", "Si", "Si", "Si", "Si", "Co", "Co", "Co", "Co", "Co", "Co", "Si", "Si", "Si", "Si", "Si", "Si", "Si", "Si", "Si", "Si", "Si", "Si", "Co", "Co", "Co", "Co", "Co", "Co", "Si", "Si", "Si", "Si", "Si", "Si", "Si", "Si", "Si", "Si", "Si", "Si", "Co", "Co", "Co", "Co", "Co", "Co", "Si", "Si", "Si", "Si", "Si", "Si", "Si", "Si", "Si", "Si", "Si", "Si", "Co", "Co", "Co", "Co", "Co", "Co", "Si", "Si", "Si", "Si", "Si", "Si"], "positions_A": [[2.048, 7.358, 24.759], [3.996, 9.302, 26.367], [3.994, 9.311, 22.257], [2.047, 9.31, 23.499], [3.997, 7.358, 23.496], [2.054, 7.355, 20.63], [2.046, 11.258, 24.765], [3.993, 13.204, 26.371], [3.99, 13.205, 22.264], [2.042, 13.207, 23.504], [3.994, 11.259, 23.501], [2.039, 11.269, 20.612], [2.041, 15.158, 24.768], [3.991, 17.109, 26.371], [3.986, 17.103, 22.263], [2.041, 17.105, 23.508], [3.99, 15.155, 23.506], [2.037, 15.169, 20.621], [2.042, 19.056, 24.762], [3.993, 21.008, 26.36], [3.991, 20.992, 22.25], [2.044, 21.003, 23.487], [3.991, 19.058, 23.501], [2.043, 19.045, 20.632], [2.046, 22.951, 24.747], [3.996, 24.898, 26.355], [3.994, 24.91, 22.253], [2.048, 24.9, 23.489], [3.995, 22.951, 23.482], [2.046, 22.949, 20.577], [1.952, 16.253, 17.309], [0.002, 12.997, 17.307], [1.947, 9.76, 17.304], [-0.003, 6.494, 17.298], [1.947, 3.255, 17.322], [0.0, 0.002, 17.306], [1.952, 14.06, 16.698], [0.0, 10.812, 16.695], [1.947, 7.57, 16.695], [0.0, 4.317, 16.702], [1.95, 1.074, 16.7], [0.005, 17.311, 16.699], [0.003, 15.131, 15.98], [1.95, 11.882, 15.977], [-0.002, 8.634, 15.978], [1.949, 5.382, 15.98], [0.001, 2.138, 15.984], [1.953, 18.385, 15.981], [0.0, 17.326, 14.423], [1.949, 14.078, 14.423], [0.0, 10.829, 14.423], [1.949, 7.58, 14.423], [0.0, 4.332, 14.423], [1.949, 1.083, 14.423], [0.0, 15.161, 13.679], [1.949, 11.912, 13.679], [0.0, 8.663, 13.679], [1.949, 5.414, 13.679], [0.0, 2.166, 13.679], [1.949, 18.409, 13.679], [1.949, 16.244, 12.947], [0.0, 12.995, 12.947], [1.949, 9.746, 12.947], [0.0, 6.497, 12.947], [1.949, 3.249, 12.947], [0.0, 0.0, 12.947], [1.949, 18.409, 11.377], [3.898, 15.161, 11.377], [1.949, 11.912, 11.377], [3.898, 8.663, 11.377], [1.949, 5.414, 11.377], [0.0, 2.166, 11.377], [1.949, 16.244, 10.645], [0.0, 12.995, 10.645], [1.949, 9.746, 10.645], [0.0, 6.497, 10.645], [1.949, 3.249, 10.645], [0.0, 0.0, 10.645], [0.0, 17.326, 9.896], [1.949, 14.078, 9.896], [0.0, 10.829, 9.896], [1.949, 7.58, 9.896], [0.0, 4.332, 9.896], [1.949, 1.083, 9.896], [0.0, 0.0, 8.335], [1.949, 16.244, 8.335], [0.0, 12.995, 8.335], [1.949, 9.746, 8.335], [0.0, 6.497, 8.335], [1.949, 3.249, 8.335], [0.0, 17.326, 7.601], [1.949, 14.078, 7.601], [0.0, 10.829, 7.601], [1.949, 7.58, 7.601], [0.0, 4.332, 7.601], [1.949, 1.083, 7.601], [1.949, 18.409, 7.0], [3.898, 15.161, 7.0], [1.949, 11.912, 7.0], [3.898, 8.663, 7.0], [1.949, 5.414, 7.0], [0.0, 2.166, 7.0]]}, "structure_after_dft": {"cell_A": [[3.898, 0.0, 0.0], [0.0, 19.492, 0.0], [0.0, 0.0, 33.371]], "symbols": ["Bi", "Br", "Bi", "O", "O", "Br", "Bi", "Br", "Bi", "O", "O", "Br", "Bi", "Br", "Bi", "O", "O", "Br", "Bi", "Br", "Bi", "O", "O", "Br", "Bi", "Br", "Bi", "O", "O", "Br", "Si", "Si", "Si", "Si", "Si", "Si", "Co", "Co", "Co", "Co", "Co", "Co", "Si", "Si", "Si", "Si", "Si", "Si", "Si", "Si", "Si", "Si", "Si", "Si", "Co", "Co", "Co", "Co", "Co", "Co", "Si", "Si", "Si", "Si", "Si", "Si", "Si", "Si", "Si", "Si", "Si", "Si", "Co", "Co", "Co", "Co", "Co", "Co", "Si", "Si", "Si", "Si", "Si", "Si", "Si", "Si", "Si", "Si", "Si", "Si", "Co", "Co", "Co", "Co", "Co", "Co", "Si", "Si", "Si", "Si", "Si", "Si"], "positions_A": [[2.045, 7.368, 24.702], [3.994, 9.313, 26.293], [3.994, 9.319, 22.198], [2.045, 9.317, 23.449], [3.994, 7.368, 23.45], [2.046, 7.367, 20.615], [2.045, 11.266, 24.704], [3.994, 13.212, 26.295], [3.994, 13.211, 22.199], [2.045, 13.212, 23.452], [3.994, 11.265, 23.452], [2.043, 11.274, 20.61], [2.045, 15.164, 24.701], [3.994, 17.114, 26.295], [3.994, 17.113, 22.196], [2.045, 17.113, 23.453], [3.994, 15.162, 23.452], [2.047, 15.163, 20.624], [2.045, 19.058, 24.704], [3.994, 21.012, 26.291], [3.995, 21.003, 22.198], [2.045, 21.008, 23.446], [3.994, 19.061, 23.451], [2.043, 19.049, 20.609], [2.045, 22.958, 24.698], [3.994, 24.908, 26.289], [3.994, 24.915, 22.199], [2.045, 24.91, 23.449], [3.994, 22.958, 23.445], [2.046, 22.96, 20.614], [1.949, 16.287, 17.288], [0.0, 13.027, 17.296], [1.949, 9.78, 17.277], [0.001, 6.515, 17.283], [1.949, 3.275, 17.28], [0.0, 0.031, 17.3], [1.949, 14.097, 16.676], [0.0, 10.845, 16.673], [1.949, 7.597, 16.673], [0.001, 4.344, 16.675], [1.949, 1.1, 16.678], [0.0, 17.344, 16.683], [-0.0, 15.16, 15.973], [1.95, 11.914, 15.974], [-0.0, 8.659, 15.972], [1.95, 5.412, 15.969], [-0.001, 2.159, 15.968], [1.95, 18.412, 15.968], [0.0, 17.326, 14.407], [1.949, 14.078, 14.407], [0.0, 10.829, 14.407], [1.949, 7.58, 14.407], [0.0, 4.332, 14.407], [1.949, 1.083, 14.407], [0.0, 15.161, 13.67], [1.949, 11.912, 13.67], [0.0, 8.663, 13.67], [1.949, 5.414, 13.67], [0.0, 2.166, 13.67], [1.949, 18.409, 13.67], [1.949, 16.244, 12.984], [0.0, 12.995, 12.984], [1.949, 9.746, 12.984], [0.0, 6.497, 12.984], [1.949, 3.249, 12.984], [0.0, 0.0, 12.984], [1.949, 18.409, 11.367], [3.898, 15.161, 11.367], [1.949, 11.912, 11.367], [3.898, 8.663, 11.367], [1.949, 5.414, 11.367], [0.0, 2.166, 11.367], [1.949, 16.244, 10.683], [0.0, 12.995, 10.683], [1.949, 9.746, 10.683], [0.0, 6.497, 10.683], [1.949, 3.249, 10.683], [0.0, 0.0, 10.683], [0.0, 17.326, 9.942], [1.949, 14.078, 9.942], [0.0, 10.829, 9.942], [1.949, 7.58, 9.942], [0.0, 4.332, 9.942], [1.949, 1.083, 9.942], [0.0, 0.0, 8.382], [1.949, 16.244, 8.382], [0.0, 12.995, 8.382], [1.949, 9.746, 8.382], [0.0, 6.497, 8.382], [1.949, 3.249, 8.382], [0.0, 17.326, 7.672], [1.949, 14.078, 7.672], [0.0, 10.829, 7.672], [1.949, 7.58, 7.672], [0.0, 4.332, 7.672], [1.949, 1.083, 7.672], [1.949, 18.409, 7.059], [3.898, 15.161, 7.059], [1.949, 11.912, 7.059], [3.898, 8.663, 7.059], [1.949, 5.414, 7.059], [0.0, 2.166, 7.059]]}}], "run_times": ["starting structure from the learned potential PET-MAD, 2 runs (84 to 102 atoms): 42 to 49 s each on 16 vCPUs (AMD EPYC).", "r²SCAN+rVV10 relaxation in our DFT code (84 atoms): 862 s on 16 vCPUs (AMD EPYC).", "r²SCAN+rVV10 single point in our DFT code, 2 runs (84 to 102 atoms): 199 to 200 s each on 60 vCPUs (AMD EPYC, Intel Xeon).", "r²SCAN+rVV10 single points on the whole and its two parts in our DFT code (84 atoms): 179 s on 16 vCPUs (AMD EPYC).", "r²SCAN+rVV10 relaxation in our DFT code (102 atoms): 511 s on 60 vCPUs (Intel Xeon).", "r²SCAN+rVV10 single points on the whole and its two parts in our DFT code (102 atoms): 264 s on 60 vCPUs (AMD EPYC).", "HSE06 run on the free sheet of BiOBr for its spin–orbit shifts, without the coupling, started from r²SCAN, in our DFT code (6 atoms): 557 s on 16 vCPUs (Intel Xeon).", "HSE06 run on the free sheet of BiOBr for its spin–orbit shifts, with the coupling, started from r²SCAN, in our DFT code (6 atoms): 3,389 s on 16 vCPUs (Intel Xeon)."]}